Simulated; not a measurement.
{"subject": "A step of wet etching: the Si–O bond of Si(OH)₂(O⁻)–OSiH₃, attacked in water by H₃O⁺ (hydrolysis), with 3 further water molecules", "context": "The cluster is a free molecule that stands for one site of SiO₂ in an alkali, with no lattice to hold it. The etchant is met in acid baths. Clusters and etchants are crossed systematically, so this needn't be a workable etch, and one step's rate isn't a film's etch rate.", "cluster_smiles": "[O-][Si:1](O)(O)[O:2][SiH3]", "etchant_smiles": "[OH3+:3]", "numbered_atoms": "1 is the centre, 2 leaves it, and 3 or an atom like it attacks. Protons on N, O, S and halogens are free to move, so the names are of the starting forms.", "total_charge": 0, "method": {"search": "A learned potential (OrbMol-v2), with a correction for the solvent that we fitted to DFT, searched at random for the complexes, intermediates and saddles, with protons passing directly or by way of the other molecules. It kept only paths on which the named etchant breaks the named bond, though a water may bind the centre too, and which leave the cluster's other bonds whole. So an attack by another of the molecules, on another bond or on a capping group may be faster. Most of that search ran on a quicker network that we taught to copy the potential, which then refined the lowest. All structures are closed shells, so no path by way of radicals, or of the solid's own electrons and holes, was searched.", "structures_and_vibrations": "B3LYP-D4 in PySCF, in a C-PCM continuum of water with SMD's radii (but at least 2 Å for metals), then converged the lowest candidates, followed each saddle downhill to both its ends by relaxations in short steps, and gave the vibrations, by differences of its forces. Its basis is def2-SVP on H to F, and def2-TZVP on heavier atoms without the main groups' f functions, with diffuse functions on N, chalcogens and halogens. Every structure, vibration and energy here is from DFT or beyond. ", "energies": "Final energies are single points by PySCF, in the def2-TZVPD basis with density fitting, in SMD's continuum of water at 25 °C, with SMD18's radii for Br and I and at least 2 Å for each metal. Elements past Kr have def2's scalar-relativistic core potentials, and there is no other relativity, no spin–orbit coupling and no counterpoise correction. The second continuum is C-PCM, with 1.2 times the van der Waals radii (1.32 Å for H, and at least 2.4 Å for metals) and no surface tensions. The values in a vacuum are on the same structures. There most ions with two or more negative charges don't bind their last electrons, which only the basis holds in. CCSD(T) is a composite estimate of its basis limit in a vacuum, with ωB97M-V's solvation energy added: Hartree–Fock in quadruple zeta, MP2's correlation extrapolated from triple and quadruple zeta (both by PySCF), and Psi4's DLPNO-CCSD(T) less its local MP2 in triple zeta, with its normal cut-offs, but for a tight one on pairs and looser ones on triples. The bases are jun-cc-pV(n+d)Z for H, B to F and Al to Cl, cc-pwCVnZ for the d block, and aug-cc-pwCVnZ less its highest diffuse shell for the heavier p block, with core potentials from Cu on. The d block's outer cores and the heavier p block's d shells are correlated, and other cores are frozen. On 14 small reactions of ours, the local approximation was 0.014 eV (0.6% of their mean size) from canonical CCSD(T) on average, and at most 0.04 eV (3%), and bound every complex a little too weakly.", "charges_and_bond_orders": "Charges, Wiberg's bond orders (both in intrinsic atomic orbitals) and frontier levels are ωB97M-V's in SMD. Atoms are numbered by their lines in that point's own structure, and angles are in degrees.", "free_energies": "A free energy adds to each method's energy the zero-point and thermal terms of a rigid rotor and harmonic oscillator, with Grimme's free-rotor entropy for soft modes, at 1 mol/L. Each state is the lowest arrangement that was found for it, with no symmetry number or entropy of conformers, so values are for one bond. Changes of conformer and of hydrogen bonds, the moves of protons away from an intermediate's centre or within the reactants' and products' complexes, and a metal's uptake of water are all taken to be fast.", "barriers_and_rates": "The barrier is the largest rise in free energy along the path, from the separate reactants, their complex, or any intermediate that is reached before that rise's top. B3LYP-D4, with estimated thermal terms, judges which minima off the path are so reached. But where such a minimum seemed deep enough to raise the barrier, and its way in lay within about 30 kJ/mol of that top, ωB97M-V at 25 °C settles it for all methods. Every method's barrier is along the path that is lowest by ωB97M-V, which needn't be its own lowest. Rates are Eyring's, with no tunnelling or recrossing. The continuum is that of pure water at 25 °C at every temperature, which is a rough stand-in for a hot or concentrated bath, and its own entropy is counted in the energy. Bringing molecules together costs a gas's entropy here, so a barrier from the separate reactants probably grows too fast with temperature, by roughly 15 kJ/mol in 100 K, and these rates give no reliable activation energy."}, "known_errors": "These calculations missed their check against measurements, in every method. On 31 measured rates of molecules in water, ωB97M-V's barriers are 13 kJ/mol (17%) off on average, which is over a hundredfold in rate. It orders 49 of 53 clearly different pairs of molecules' rates rightly, but its differences are about as far off as the measured ones are large. Against 19 etch rates of Si, Ge and their compounds, each taken as one site's barrier, it's 27 kJ/mol (30%) off, and orders only 16 of 21 clear pairs rightly, so it doesn't predict selectivities. Its 22 activation energies are 30 kJ/mol (51%) too low on average. No molecule tested an oxidation, fluoride's attack on Si, or any bond of Si or Ge but Si–O, and nothing tested HfO₂, ZrO₂, a low-k film or any III–V compound but AlN. For Si–O bonds, ωB97M-V's barriers are 13 kJ/mol (19%) too high on average for four methylsiloxanes with H₃O⁺ and OH⁻, but 30 (30%) too low against six etch rates of silica. Water's own path also runs in such a bath, so a barrier above water's doesn't mean that this etchant slows the step. In our own tests, three new searches in place of the one, with an earlier and less thorough way of following them up, moved 102 barriers by 4 kJ/mol (6%) on average, 13 of them by over 10, and by at most 26. Converging and vibrating the structures again in a triple-zeta basis on every atom moved 21 smaller cases' barriers by 1.2 kJ/mol (1.4%) on average, and by at most 4. The forces leave out the grid's response. Adding it, on a finer grid, moved 34 structures' free energies by 0.3 kJ/mol on average (0.4% of a typical barrier), and by at most 3.", "separate_reactants": {"about": "The zero of every level is the cluster alone at 1 mol/L, and the etchant together with its waters at 1 mol/L, each in the continuum.", "cluster": {"centre": "Si2", "centre's_charge": 1.86, "centre's_neighbours": [{"atoms": "Si2–O5", "group": "O(Si), which leaves", "length_ang": 1.664, "bond_order": 0.64, "charge": -1.04, "hydrogen_bonds_accepted": 0}, {"atoms": "Si2–O1", "group": "O", "length_ang": 1.567, "bond_order": 1.1, "charge": -1.23, "hydrogen_bonds_accepted": 0, "angle_from_the_leaving_atom": 115}, {"atoms": "Si2–O3", "group": "OH", "length_ang": 1.674, "bond_order": 0.67, "charge": -0.94, "hydrogen_bonds_accepted": 0, "angle_from_the_leaving_atom": 100}, {"atoms": "Si2–O4", "group": "OH", "length_ang": 1.671, "bond_order": 0.67, "charge": -0.94, "hydrogen_bonds_accepted": 0, "angle_from_the_leaving_atom": 106}], "highest_filled_eV": -9.71, "lowest_empty_eV": 0.782}, "etchant_with_its_waters": {"molecules": "H₃O⁺ + 3 H₂O", "highest_filled_eV": -12.24, "imaginary_modes_counted_as_real_per_cm": ["30i"]}}, "mechanism": "associative: the centre takes a new group, and the bond breaks afterwards", "lowest_path_found": [{"point": "the reactants' complex", "molecules": "Si₂H₆O₄ + 4 H₂O", "free_energy_at_25_C_kJ_per_mol": {"ωB97M-V": -66.4, "PBE0-D3(BJ)": -69.1, "r²SCAN-D4": -67.8, "LC-ωPBE-D3(BJ)": -62.2, "CCSD(T)": -69.7, "ωB97M-V in C-PCM": -99.4}, "energy_without_thermal_terms_by_ωB97M-V_kJ_per_mol": -134.7, "centre": "Si2", "centre's_charge": 1.94, "centre's_neighbours": [{"atoms": "Si2–O5", "group": "O(Si), which leaves", "length_ang": 1.62, "bond_order": 0.72, "charge": -1.02, "hydrogen_bonds_accepted": 0}, {"atoms": "Si2–O1", "group": "OH", "length_ang": 1.637, "bond_order": 0.75, "charge": -0.94, "hydrogen_bonds_accepted": 0, "angle_from_the_leaving_atom": 108}, {"atoms": "Si2–O3", "group": "OH", "length_ang": 1.635, "bond_order": 0.76, "charge": -0.94, "hydrogen_bonds_accepted": 0, "angle_from_the_leaving_atom": 106}, {"atoms": "Si2–O4", "group": "OH", "length_ang": 1.639, "bond_order": 0.75, "charge": -0.94, "hydrogen_bonds_accepted": 0, "angle_from_the_leaving_atom": 108}], "imaginary_modes_counted_as_real_per_cm": ["11i"]}, {"point": "saddle 1", "what": "Between the two ends of its descents, Si2–O8 forms.", "unstable_mode_per_cm": "106i", "that_mode_mostly_changes": ["Si2–O8"], "free_energy_at_25_C_kJ_per_mol": {"ωB97M-V": -21.4, "PBE0-D3(BJ)": -17.6, "r²SCAN-D4": -19.7, "LC-ωPBE-D3(BJ)": -16.0, "CCSD(T)": -21.0, "ωB97M-V in C-PCM": -50.8}, "energy_without_thermal_terms_by_ωB97M-V_kJ_per_mol": -95.4, "centre": "Si2", "centre's_charge": 1.9, "centre's_neighbours": [{"atoms": "Si2–O5", "group": "O(Si), which leaves", "length_ang": 1.673, "bond_order": 0.65, "charge": -1.03, "hydrogen_bonds_accepted": 0}, {"atoms": "Si2–O1", "group": "OH", "length_ang": 1.661, "bond_order": 0.71, "charge": -0.88, "hydrogen_bonds_accepted": 1, "angle_from_the_leaving_atom": 98}, {"atoms": "Si2–O3", "group": "OH", "length_ang": 1.662, "bond_order": 0.7, "charge": -0.89, "hydrogen_bonds_accepted": 1, "angle_from_the_leaving_atom": 99}, {"atoms": "Si2–O4", "group": "OH", "length_ang": 1.652, "bond_order": 0.74, "charge": -0.91, "hydrogen_bonds_accepted": 0, "angle_from_the_leaving_atom": 101}, {"atoms": "Si2–O8", "group": "OH₂", "length_ang": 2.219, "bond_order": 0.24, "charge": -0.73, "hydrogen_bonds_accepted": 0, "angle_from_the_leaving_atom": 178}]}, {"point": "intermediate 1", "what": "an adduct", "molecules": "Si₂H₈O₅ + 3 H₂O", "free_energy_at_25_C_kJ_per_mol": {"ωB97M-V": -22.3, "PBE0-D3(BJ)": -20.1, "r²SCAN-D4": -22.7, "LC-ωPBE-D3(BJ)": -18.6, "CCSD(T)": -22.0, "ωB97M-V in C-PCM": -52.0}, "energy_without_thermal_terms_by_ωB97M-V_kJ_per_mol": -98.3, "centre": "Si2", "centre's_charge": 1.88, "centre's_neighbours": [{"atoms": "Si2–O5", "group": "O(Si), which leaves", "length_ang": 1.696, "bond_order": 0.62, "charge": -1.04, "hydrogen_bonds_accepted": 0}, {"atoms": "Si2–O1", "group": "OH", "length_ang": 1.671, "bond_order": 0.69, "charge": -0.88, "hydrogen_bonds_accepted": 1, "angle_from_the_leaving_atom": 95}, {"atoms": "Si2–O3", "group": "OH", "length_ang": 1.674, "bond_order": 0.69, "charge": -0.89, "hydrogen_bonds_accepted": 1, "angle_from_the_leaving_atom": 96}, {"atoms": "Si2–O4", "group": "OH", "length_ang": 1.661, "bond_order": 0.72, "charge": -0.91, "hydrogen_bonds_accepted": 0, "angle_from_the_leaving_atom": 98}, {"atoms": "Si2–O8", "group": "OH₂", "length_ang": 2.03, "bond_order": 0.32, "charge": -0.71, "hydrogen_bonds_accepted": 0, "angle_from_the_leaving_atom": 179}]}, {"point": "saddle 2", "what": "Between the two ends of its descents, H19 moves from O8 to O10 and H23 moves from O10 to O9.", "unstable_mode_per_cm": "674i", "that_mode_mostly_changes": ["O9–H23", "O10–H23"], "free_energy_at_25_C_kJ_per_mol": {"ωB97M-V": 5.1, "PBE0-D3(BJ)": -1.5, "r²SCAN-D4": -8.4, "LC-ωPBE-D3(BJ)": 3.3, "CCSD(T)": 11.1, "ωB97M-V in C-PCM": -20.4}, "energy_without_thermal_terms_by_ωB97M-V_kJ_per_mol": -68.3, "note": "By ωB97M-V, with the thermal terms, it lies under a neighbouring minimum, and so is no barrier from that side.", "centre": "Si2", "centre's_charge": 1.86, "centre's_neighbours": [{"atoms": "Si2–O5", "group": "O(Si), which leaves", "length_ang": 1.755, "bond_order": 0.56, "charge": -1.04, "hydrogen_bonds_accepted": 0}, {"atoms": "Si2–O1", "group": "OH", "length_ang": 1.703, "bond_order": 0.64, "charge": -0.89, "hydrogen_bonds_accepted": 1, "angle_from_the_leaving_atom": 90}, {"atoms": "Si2–O3", "group": "OH", "length_ang": 1.704, "bond_order": 0.64, "charge": -0.88, "hydrogen_bonds_accepted": 1, "angle_from_the_leaving_atom": 91}, {"atoms": "Si2–O4", "group": "OH", "length_ang": 1.683, "bond_order": 0.7, "charge": -0.92, "hydrogen_bonds_accepted": 0, "angle_from_the_leaving_atom": 92}, {"atoms": "Si2–O8", "group": "OH", "length_ang": 1.794, "bond_order": 0.52, "charge": -0.87, "hydrogen_bonds_accepted": 1, "angle_from_the_leaving_atom": 177}], "other_changing_bonds": [{"atoms": "O8–H19", "length_ang": 1.485, "bond_order": 0.22}, {"atoms": "O9–H23", "length_ang": 1.229, "bond_order": 0.4}, {"atoms": "O10–H19", "length_ang": 1.045, "bond_order": 0.62}, {"atoms": "O10–H23", "length_ang": 1.195, "bond_order": 0.44}]}, {"point": "intermediate 2", "what": "an adduct", "molecules": "Si₂H₇O₅⁻ + H₃O⁺ + 2 H₂O", "free_energy_at_25_C_kJ_per_mol": {"ωB97M-V": 8.9, "PBE0-D3(BJ)": 4.2, "r²SCAN-D4": -1.3, "LC-ωPBE-D3(BJ)": 8.7, "CCSD(T)": 13.3, "ωB97M-V in C-PCM": -16.6}, "energy_without_thermal_terms_by_ωB97M-V_kJ_per_mol": -75.0, "centre": "Si2", "centre's_charge": 1.86, "centre's_neighbours": [{"atoms": "Si2–O5", "group": "O(Si), which leaves", "length_ang": 1.758, "bond_order": 0.56, "charge": -1.04, "hydrogen_bonds_accepted": 0}, {"atoms": "Si2–O1", "group": "OH", "length_ang": 1.72, "bond_order": 0.61, "charge": -0.87, "hydrogen_bonds_accepted": 1, "angle_from_the_leaving_atom": 90}, {"atoms": "Si2–O3", "group": "OH", "length_ang": 1.702, "bond_order": 0.64, "charge": -0.88, "hydrogen_bonds_accepted": 1, "angle_from_the_leaving_atom": 90}, {"atoms": "Si2–O4", "group": "OH", "length_ang": 1.685, "bond_order": 0.7, "charge": -0.92, "hydrogen_bonds_accepted": 0, "angle_from_the_leaving_atom": 92}, {"atoms": "Si2–O8", "group": "OH", "length_ang": 1.77, "bond_order": 0.55, "charge": -0.9, "hydrogen_bonds_accepted": 1, "angle_from_the_leaving_atom": 178}]}, {"point": "saddle 3", "what": "Between the two ends of its descents, Si2–O5 breaks and H16 moves from O7 to O5.", "unstable_mode_per_cm": "590i", "that_mode_mostly_changes": ["O5–H16", "O7–H16"], "free_energy_at_25_C_kJ_per_mol": {"ωB97M-V": 2.8, "PBE0-D3(BJ)": 0.4, "r²SCAN-D4": -5.3, "LC-ωPBE-D3(BJ)": 2.4, "CCSD(T)": 7.0, "ωB97M-V in C-PCM": -25.4}, "energy_without_thermal_terms_by_ωB97M-V_kJ_per_mol": -67.5, "note": "By ωB97M-V, with the thermal terms, it lies under a neighbouring minimum, and so is no barrier from that side.", "centre": "Si2", "centre's_charge": 1.87, "centre's_neighbours": [{"atoms": "Si2–O5", "group": "O(Si), which leaves", "length_ang": 1.891, "bond_order": 0.41, "charge": -0.92, "hydrogen_bonds_accepted": 1}, {"atoms": "Si2–O1", "group": "OH", "length_ang": 1.689, "bond_order": 0.67, "charge": -0.9, "hydrogen_bonds_accepted": 1, "angle_from_the_leaving_atom": 88}, {"atoms": "Si2–O3", "group": "OH", "length_ang": 1.727, "bond_order": 0.62, "charge": -0.95, "hydrogen_bonds_accepted": 0, "angle_from_the_leaving_atom": 177}, {"atoms": "Si2–O4", "group": "OH", "length_ang": 1.676, "bond_order": 0.69, "charge": -0.9, "hydrogen_bonds_accepted": 0, "angle_from_the_leaving_atom": 85}, {"atoms": "Si2–O8", "group": "OH", "length_ang": 1.687, "bond_order": 0.67, "charge": -0.88, "hydrogen_bonds_accepted": 1, "angle_from_the_leaving_atom": 86}], "other_changing_bonds": [{"atoms": "O5–H16", "length_ang": 1.221, "bond_order": 0.4}, {"atoms": "O7–H16", "length_ang": 1.2, "bond_order": 0.43}], "other_imaginary_modes_counted_as_real_per_cm": ["4i"]}, {"point": "the products' complex", "molecules": "SiH₄O₄ + SiH₄O + 3 H₂O", "free_energy_at_25_C_kJ_per_mol": {"ωB97M-V": -48.9, "PBE0-D3(BJ)": -55.1, "r²SCAN-D4": -52.5, "LC-ωPBE-D3(BJ)": -47.8, "CCSD(T)": -50.1, "ωB97M-V in C-PCM": -78.7}, "energy_without_thermal_terms_by_ωB97M-V_kJ_per_mol": -117.4, "centre": "Si2", "centre's_charge": 1.95, "centre's_neighbours": [{"atoms": "Si2–O5", "group": "OH(Si), which leaves", "length_ang": 3.619, "bond_order": 0, "charge": -0.9, "hydrogen_bonds_accepted": 1}, {"atoms": "Si2–O1", "group": "OH", "length_ang": 1.656, "bond_order": 0.7, "charge": -0.89, "hydrogen_bonds_accepted": 1}, {"atoms": "Si2–O3", "group": "OH", "length_ang": 1.63, "bond_order": 0.77, "charge": -0.94, "hydrogen_bonds_accepted": 0}, {"atoms": "Si2–O4", "group": "OH", "length_ang": 1.636, "bond_order": 0.75, "charge": -0.92, "hydrogen_bonds_accepted": 0}, {"atoms": "Si2–O8", "group": "OH", "length_ang": 1.622, "bond_order": 0.78, "charge": -0.94, "hydrogen_bonds_accepted": 0}]}], "barrier": {"at_25_C_kJ_per_mol": {"ωB97M-V": 75.3, "PBE0-D3(BJ)": 73.2, "r²SCAN-D4": 66.6, "LC-ωPBE-D3(BJ)": 70.9, "CCSD(T)": 83.0, "ωB97M-V in C-PCM": 82.8}, "range_over_the_methods_kJ_per_mol": 16.4, "that_range_as_percent_of_ωB97M-V's_barrier": 22, "by_ωB97M-V_it_runs": "from the reactants' complex to intermediate 2", "its_parts_by_ωB97M-V_kJ_per_mol": {"energy_in_a_vacuum": 44.3, "the_continuum": 15.4, "zero_point_energy": 6.4, "thermal_enthalpy": -6.3, "minus_T_times_entropy": 15.5}, "the_same_rise_by_the_structures'_B3LYP-D4_kJ_per_mol": 90.2}, "rates": [{"celsius": 25, "barrier_by_ωB97M-V_kJ_per_mol": 75.3, "log10_of_the_rate_per_second_with_1_mol_per_L_of_etchant": {"ωB97M-V": -0.4, "PBE0-D3(BJ)": 0.0, "r²SCAN-D4": 1.1, "LC-ωPBE-D3(BJ)": 0.4, "CCSD(T)": -1.8, "ωB97M-V in C-PCM": -1.7}, "log10_of_the_dilute_rate_constant_from_the_separate_reactants_by_ωB97M-V_L_per_mol_s": "so high that the reactants' meeting would limit it"}, {"celsius": 80, "barrier_by_ωB97M-V_kJ_per_mol": 77.7, "log10_of_the_rate_per_second_with_1_mol_per_L_of_etchant": {"ωB97M-V": 1.4, "PBE0-D3(BJ)": 1.7, "r²SCAN-D4": 2.7, "LC-ωPBE-D3(BJ)": 2.0, "CCSD(T)": 0.2, "ωB97M-V in C-PCM": 0.3}}, {"celsius": 160, "barrier_by_ωB97M-V_kJ_per_mol": 81.2, "log10_of_the_rate_per_second_with_1_mol_per_L_of_etchant": {"ωB97M-V": 3.2, "PBE0-D3(BJ)": 3.4, "r²SCAN-D4": 4.2, "LC-ωPBE-D3(BJ)": 3.7, "CCSD(T)": 2.2, "ωB97M-V in C-PCM": 2.3}}], "another_path": {"mechanism": "associative: the centre takes a new group, and the bond breaks afterwards", "points": ["the reactants' complex", {"point": "saddle 4", "what": "Between the two ends of its descents, Si2–O8 forms, H19 moves from O8 to O10 and H23 moves from O10 to O9.", "unstable_mode_per_cm": "629i", "that_mode_mostly_changes": ["O9–H23", "O10–H23"], "free_energy_at_25_C_kJ_per_mol": {"ωB97M-V": 11.6, "PBE0-D3(BJ)": 5.8, "r²SCAN-D4": -2.4, "LC-ωPBE-D3(BJ)": 10.8, "CCSD(T)": 16.8, "ωB97M-V in C-PCM": -12.7}, "energy_without_thermal_terms_by_ωB97M-V_kJ_per_mol": -63.1, "centre": "Si2", "centre's_charge": 1.86, "centre's_neighbours": [{"atoms": "Si2–O5", "group": "O(Si), which leaves", "length_ang": 1.741, "bond_order": 0.56, "charge": -1.05, "hydrogen_bonds_accepted": 0}, {"atoms": "Si2–O1", "group": "OH", "length_ang": 1.702, "bond_order": 0.65, "charge": -0.89, "hydrogen_bonds_accepted": 1, "angle_from_the_leaving_atom": 90}, {"atoms": "Si2–O3", "group": "OH", "length_ang": 1.703, "bond_order": 0.64, "charge": -0.88, "hydrogen_bonds_accepted": 1, "angle_from_the_leaving_atom": 91}, {"atoms": "Si2–O4", "group": "OH", "length_ang": 1.684, "bond_order": 0.7, "charge": -0.91, "hydrogen_bonds_accepted": 0, "angle_from_the_leaving_atom": 91}, {"atoms": "Si2–O8", "group": "OH", "length_ang": 1.817, "bond_order": 0.51, "charge": -0.87, "hydrogen_bonds_accepted": 1, "angle_from_the_leaving_atom": 176}], "other_changing_bonds": [{"atoms": "O8–H19", "length_ang": 1.489, "bond_order": 0.22}, {"atoms": "O9–H23", "length_ang": 1.233, "bond_order": 0.4}, {"atoms": "O10–H19", "length_ang": 1.046, "bond_order": 0.62}, {"atoms": "O10–H23", "length_ang": 1.19, "bond_order": 0.44}]}, "intermediate 2", "saddle 3", "the products' complex"], "barrier_at_25_C_kJ_per_mol": {"ωB97M-V": 78.0, "PBE0-D3(BJ)": 74.9, "r²SCAN-D4": 66.6, "LC-ωPBE-D3(BJ)": 73.0, "CCSD(T)": 86.5, "ωB97M-V in C-PCM": 86.7}}, "net_reaction": {"about": "That bond's reaction with the neutral reagent, between separate molecules in the continuum with no explicit water, each at 1 mol/L but for water, which is pure. Against eight measured equilibria, ωB97M-V's net reactions are 28 kJ/mol (109%) too favourable for the four in which HF replaces a borate's OH, and 6 (47%) off on average for the rest.", "smiles": "O + [O-][Si](O)(O)O[SiH3] >> O[SiH3] + [O-][Si](O)(O)O", "free_energy_at_25_C_kJ_per_mol": {"ωB97M-V": 6.8, "PBE0-D3(BJ)": 6.9, "r²SCAN-D4": 7.2, "LC-ωPBE-D3(BJ)": 8.0, "CCSD(T)": 8.5, "ωB97M-V in C-PCM": 8.7}, "energy_without_thermal_terms_by_ωB97M-V_kJ_per_mol": 21.6}, "other_saddles_or_held_points": {"about": "These are the structures' own B3LYP-D4 energies, with no thermal terms, above the reactants' complex. None is on the paths above.", "list": [{"between": ["intermediate 2", "an adduct"], "is_a_saddle": true, "energy_kJ_per_mol": 80.5, "changing_bonds_ang": ["O–H 1.20", "O–H 1.22"]}, {"between": ["the products' complex", "an adduct"], "is_a_saddle": true, "energy_kJ_per_mol": 83.1, "changing_bonds_ang": ["Si–O 2.28"]}, {"between": ["the products' complex", "intermediate 1"], "is_a_saddle": true, "energy_kJ_per_mol": 96.5, "changing_bonds_ang": ["O–H 1.56", "O–H 1.02", "O–H 1.22", "O–H 1.57", "O–H 1.02", "O–H 1.20"]}, {"between": ["intermediate 1", "an adduct"], "is_a_saddle": true, "energy_kJ_per_mol": 98.0, "changing_bonds_ang": ["O–H 1.56", "O–H 1.56", "O–H 1.02", "O–H 1.21", "O–H 1.02", "O–H 1.21"]}]}, "starts_in_the_search": 10349, "series": ["Si(OH)₂–OSiH₃, with OH or O⁻ on the centre, in which what changes is the number of O⁻ groups on the centre", "Si(OH)₂(O⁻)–OSiH₃ with each etchant"], "structures_ang": {"the separate cluster": ["O 0.897 0.891 -1.695", "Si 0.567 0.892 -0.163", "O -0.487 2.078 0.370", "O 1.960 1.037 0.749", "O -0.204 -0.472 0.395", "Si -0.911 -1.812 -0.233", "H -0.258 2.983 0.115", "H 1.840 1.101 1.708", "H -2.080 -1.452 -1.077", "H 0.048 -2.587 -1.061", "H -1.371 -2.659 0.894"], "the reactants' complex": ["O -0.539 1.418 0.051", "Si 0.018 0.503 1.289", "O 1.587 0.089 1.088", "O -0.927 -0.817 1.514", "O -0.040 1.400 2.637", "Si -0.794 2.550 3.538", "O 1.924 -1.565 -1.051", "O -1.287 -0.100 -2.095", "O 1.265 0.028 -3.145", "O -0.660 -2.388 -0.715", "H 1.799 -0.515 0.332", "H -0.918 -1.488 0.789", "H -1.973 3.081 2.812", "H 0.163 3.648 3.808", "H -1.229 1.945 4.819", "H 1.812 -0.996 -1.858", "H 2.736 -2.077 -1.186", "H -0.868 0.943 -0.753", "H -1.251 -1.009 -1.711", "H -2.148 -0.017 -2.530", "H 0.315 0.078 -2.887", "H 1.600 0.932 -3.049", "H 0.314 -2.322 -0.869", "H -0.899 -3.320 -0.829"], "saddle 1": ["O 0.403 1.042 0.321", "Si -1.006 0.646 -0.465", "O -1.182 -0.947 -0.906", "O -1.721 1.800 -1.408", "O -2.018 0.668 0.867", "Si -2.060 1.160 2.429", "O 1.503 -0.942 1.998", "O 0.274 0.586 -2.276", "O 1.129 -2.507 -0.287", "O 2.473 -0.930 -2.049", "H -1.844 -1.406 -0.365", "H -2.477 2.228 -0.980", "H -3.450 1.008 2.920", "H -1.158 0.336 3.272", "H -1.655 2.584 2.551", "H 1.135 -0.170 1.515", "H 1.182 1.213 -0.228", "H 2.421 -0.698 2.194", "H 1.113 0.045 -2.246", "H 0.526 1.461 -2.608", "H 1.344 -2.070 0.570", "H 0.284 -2.084 -0.546", "H 2.085 -1.597 -1.425", "H 2.701 -1.427 -2.850"], "intermediate 1": ["O 0.465 1.068 0.445", "Si -0.877 0.723 -0.488", "O -1.105 -0.863 -0.970", "O -1.624 1.924 -1.361", "O -1.960 0.674 0.816", "Si -2.029 1.158 2.376", "O 1.491 -1.038 1.994", "O 0.422 0.813 -2.045", "O 1.088 -2.538 -0.321", "O 2.409 -0.899 -2.024", "H -1.809 -1.293 -0.460", "H -2.441 2.237 -0.947", "H -3.423 0.981 2.852", "H -1.128 0.350 3.238", "H -1.656 2.590 2.519", "H 1.143 -0.237 1.540", "H 1.263 1.355 -0.023", "H 2.414 -0.825 2.201", "H 1.174 0.137 -2.091", "H -0.003 0.823 -2.917", "H 1.312 -2.126 0.546", "H 0.264 -2.073 -0.581", "H 2.034 -1.602 -1.429", "H 2.576 -1.338 -2.872"], "saddle 2": ["O 0.470 1.131 0.442", "Si -0.769 0.732 -0.657", "O -1.051 -0.926 -0.933", "O -1.595 1.947 -1.478", "O -1.943 0.730 0.648", "Si -1.951 1.132 2.224", "O 1.513 -1.020 1.851", "O 0.392 0.662 -2.022", "O 1.165 -2.358 -0.428", "O 2.352 -0.925 -1.965", "H -1.734 -1.255 -0.330", "H -2.355 2.271 -0.974", "H -3.338 0.984 2.738", "H -1.071 0.253 3.042", "H -1.529 2.541 2.458", "H 1.090 -0.211 1.475", "H 1.314 1.320 0.007", "H 0.937 -1.288 2.584", "H 1.585 -0.222 -2.063", "H 0.568 1.522 -2.428", "H 1.362 -1.991 0.485", "H 0.262 -1.979 -0.630", "H 1.849 -1.705 -1.213", "H 2.473 -1.346 -2.832"], "intermediate 2": ["O 0.996 1.368 0.151", "Si -0.582 1.030 -0.446", "O -1.082 -0.596 -0.377", "O -1.494 2.294 -1.085", "O -1.246 1.296 1.159", "Si -2.215 0.479 2.178", "O 0.640 -2.206 1.060", "O 0.088 0.715 -2.054", "O 2.496 -0.727 0.052", "O 2.064 -0.998 -2.430", "H -0.981 -1.057 -1.223", "H -2.019 2.740 -0.405", "H -3.505 0.083 1.549", "H -1.574 -0.754 2.712", "H -2.527 1.360 3.335", "H 0.514 -2.118 2.017", "H 0.960 1.650 1.078", "H -0.089 -1.676 0.649", "H 1.276 -0.375 -2.370", "H 0.292 1.520 -2.549", "H 1.993 0.166 0.124", "H 1.868 -1.387 0.521", "H 2.424 -0.948 -0.960", "H 1.702 -1.861 -2.686"], "saddle 3": ["O -0.823 0.648 1.765", "Si -0.693 1.225 0.183", "O -2.272 1.925 0.205", "O 0.156 2.644 -0.080", "O 0.999 0.385 0.100", "Si 2.427 1.039 -0.452", "O 0.865 -2.017 0.354", "O -1.110 0.243 -1.124", "O -1.280 -2.121 1.947", "O -0.155 -2.112 -2.082", "H -2.479 2.425 1.006", "H -0.406 3.423 -0.200", "H 2.958 2.062 0.476", "H 3.382 -0.097 -0.505", "H 2.284 1.604 -1.812", "H 0.959 -0.824 0.261", "H 0.029 0.410 2.160", "H 0.550 -2.257 -0.566", "H -0.493 -1.209 -1.851", "H -2.036 0.357 -1.383", "H 0.082 -2.180 0.958", "H -2.070 -2.459 1.499", "H -1.370 -1.142 1.929", "H 0.496 -1.972 -2.786"], "the products' complex": ["O 1.932 0.665 -0.042", "Si 1.999 -0.981 0.124", "O 1.174 -1.433 1.455", "O 3.528 -1.547 0.266", "O -1.157 -0.143 1.685", "Si -1.234 1.467 2.063", "O -2.592 -1.087 -0.310", "O 1.477 -1.606 -1.279", "O 0.125 1.889 -1.776", "O -0.800 -0.584 -2.306", "H 0.298 -0.988 1.603", "H 3.965 -1.501 1.128", "H -1.446 2.285 0.843", "H 0.060 1.819 2.693", "H -2.339 1.738 3.017", "H -2.723 -2.045 -0.235", "H -1.998 -0.964 -1.093", "H -1.003 -0.734 -3.242", "H 0.636 -1.275 -1.690", "H -0.557 0.377 -2.220", "H -1.739 -0.510 0.951", "H 0.782 1.546 -1.129", "H -0.505 2.400 -1.244", "H 2.113 1.214 0.737"], "saddle 4": ["O 0.581 1.041 0.696", "Si -0.652 0.583 -0.386", "O -0.777 -1.064 -0.800", "O -1.668 1.759 -1.034", "O -1.739 0.346 0.952", "Si -2.871 1.255 1.684", "O 1.732 -1.082 2.034", "O 0.487 0.718 -1.796", "O 1.535 -2.340 -0.315", "O 2.544 -0.754 -1.826", "H -1.442 -1.497 -0.244", "H -1.405 2.105 -1.898", "H -3.214 0.622 2.986", "H -2.400 2.640 1.961", "H -4.126 1.353 0.890", "H 1.164 -1.444 2.732", "H 1.401 1.296 0.250", "H 1.252 -0.290 1.689", "H 1.719 -0.114 -1.884", "H 0.760 1.624 -2.001", "H 1.696 -1.992 0.611", "H 0.604 -2.033 -0.508", "H 2.142 -1.594 -1.086", "H 2.677 -1.140 -2.707"]}, "run_times": ["search by a learned potential (OrbMol-v2) plus a model of solvation (24 atoms): 1,021 s on 32 vCPUs (Intel Xeon).", "convergence of saddles, with the descents to their ends, by B3LYP-D4 in C-PCM water, in PySCF, 8 runs (24 atoms): 358 to 574 s each on 8 vCPUs (AMD EPYC, Intel Xeon).", "relaxation of the lowest candidates by B3LYP-D4 in C-PCM water, in PySCF, 5 runs (24 atoms): 35 to 312 s each on 8 vCPUs (AMD EPYC, Intel Xeon).", "vibrations by B3LYP-D4 in C-PCM water, in PySCF, 8 runs (24 atoms): 375 to 780 s each on 16 vCPUs (AMD EPYC, Intel Xeon).", "def2-TZVPD single points in PySCF, in four functionals in SMD water, and in ωB97M-V also in C-PCM and a vacuum, 16 runs (3 to 24 atoms): 18 to 838 s each on 4 vCPUs (AMD EPYC, Intel Xeon).", "search by a learned potential (OrbMol-v2) plus a model of solvation, 2 runs (11 to 13 atoms): 87 to 310 s each on 16 vCPUs (AMD EPYC).", "relaxation of the lowest candidates by B3LYP-D4 in C-PCM water, in PySCF, 5 runs (3 to 13 atoms): 17 to 196 s each on 4 vCPUs (AMD EPYC).", "vibrations by B3LYP-D4 in C-PCM water, in PySCF, 5 runs (3 to 13 atoms): 7 to 204 s each on 4 vCPUs (AMD EPYC, Intel Xeon).", "search by a learned potential (OrbMol-v2) plus a model of solvation, 3 runs (3 to 8 atoms): 10 to 69 s each on 4 vCPUs (AMD EPYC)."]}